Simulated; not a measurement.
{"formula": "Be4B", "space_group": "P4/nmm", "property": "the elastic constants, and the bulk, shear and Young's moduli", "method": {"name": "small strains, starting from the crystal as relaxed in PBEsol", "program": "our DFT code", "run_in": "PBEsol", "as_run": ["Our DFT code strained the relaxed crystal, in PBEsol."], "in_general": "The cell is strained slightly along each independent direction, its atoms are relaxed, and the elastic constants are read from the stresses, in the ground state's own method and magnetic order. The moduli are Hill's means for a dense polycrystal at 0 K. They say how a perfect crystal gives at first, and nothing of when it yields or breaks. Our DFT code, VASP or ABINIT gives the forces and stresses, and our own scripts fit the constants to them. Outside our DFT code they also relax the atoms, and they correct VASP's stress for its cutoff."}, "notes": ["Our DFT code strained the relaxed crystal, in PBEsol."], "structure": {"origin_choice": 2, "cell": {"a": 3.337, "c": 6.978}, "sites": [["Be", "2a", 0.75, 0.25, 0], ["Be", "2c", 0.25, 0.25, 0.481], ["Be", "4f", 0.75, 0.25, 0.3048], ["B", "2c", 0.25, 0.25, 0.1693]], "relaxed_in": "PBEsol", "starting_structure": "a measured one from the Crystallography Open Database"}, "values": {"bulk_modulus_in_GPa": 141, "shear_modulus_in_GPa": 153, "Young's_modulus_in_GPa": 337}, "notes_on_the_results": {"notes": ["Elastic constants in GPa (atoms relaxed under strains of about 2%, x along a and y in the plane of a and b): C₁₁ = 378, C₁₂ = −13.5, C₁₃ = 55.3, C₃₃ = 316, C₄₄ = 175, C₆₆ = 109.", "A polycrystal, by Hill's mean: bulk modulus 141 GPa, shear modulus 153 GPa, Young's modulus 337 GPa, Poisson's ratio 0.10."]}, "run_times": {"this_calculation": ["Our DFT code, PBEsol relaxation in a fixed cell for the elastic constants, 4 runs (10 atoms, 4,000 k-points): from 7 s to 22 s (both of those: 4 steps) on 16 vCPUs, summing to 57 s."]}}